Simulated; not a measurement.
{"formula": "MgCoSi2O6", "space_group": "C2/c", "property": "effective masses", "method": {"name": "r²SCAN+U without spin–orbit coupling or phonons, as the bare bands' conductivity masses, averaged over each edge's carriers at 300 K", "program": "The DFT code and BoltzTraP2 26.3.1"}, "notes": ["A carrier's mass is the harmonic mean over directions.", "The distance to the next band is the least at one k-point, among the states within 0.1 eV of the edge.", "The moments are held in their order, which a real crystal may have lost at 300 K. Another order, even of nearly the same energy, can halve or double a heavy mass.", "Values are capped at 50 mₑ. A heavier mass is only rough, and the interpolation's noise can make it far too light.", "These masses can depend strongly on the U, and with the same U two codes differed by a quarter in one of our tests. Real carriers in such a crystal may hop as small polarons, which are left out.", "The remaining notes are on the crystal's structure and ground state.", "In our tests on oxides, the gap in r²SCAN with a U missed measured ones by 0.5 eV on average, and was about as often too wide as too narrow.", "r²SCAN+U can choose the wrong magnetic order, or give one to a crystal that really has none."], "caution": "Some of these results are doubtful; see the notes after them.", "values": {"electron_mass_mₑ": "over 50", "electron_masses_by_direction_mₑ": {"along c": "over 50", "along b": "over 50", "normal to the bc plane": "over 50"}, "electron_density_of_states_mass_mₑ": 26, "effective_density_of_conduction_states_at_300_K_per_cm3": 3.3e+21, "distance_to_the_next_conduction_band_of_its_spin_eV": 0.0, "hole_mass_mₑ": 12, "hole_masses_by_direction_mₑ": {"along c": 4.5, "along b": 48, "normal to the bc plane": "over 50"}, "hole_density_of_states_mass_mₑ": 10, "effective_density_of_valence_states_at_300_K_per_cm3": 8e+20, "distance_to_the_next_valence_band_of_its_spin_eV": 0.03}, "structure": {"cell": {"a": 10.072, "b": 8.788, "c": 5.342, "beta": 112.36}, "sites": [["Mg", "4e", 0, 0.2407, 0.25], ["Co", "4e", 0, 0.5964, 0.25], ["Si", "8f", 0.2068, 0.0896, 0.7038], ["O", "8f", 0.1197, 0.405, 0.1674], ["O", "8f", 0.1215, 0.2466, 0.6524], ["O", "8f", 0.1514, 0.026, 0.3869]], "relaxed_in": "r²SCAN+U (U = 2.3 eV on Co)", "starting_structure": "a calculated one from the Alexandria database"}, "ground_state": {"method": "r²SCAN+U", "program": "dft", "energy_above_hull_meV_per_atom": 25, "magnetic_order": "antiferromagnetic"}, "notes_on_the_results": {"notes": ["Electrons: 74 mₑ along c, 1200 along b and 1600 normal to the bc plane, with a harmonic mean of 200. Their density-of-states mass, with all bands and valleys, is 25.9 mₑ. At the edge's own wavevector, the next band of its spin lies 0.05 eV higher. Among the states within 0.1 eV of the edge, that vertical distance falls to zero.", "Holes: 4.48 mₑ along c, 47.6 along b and 370 normal to the bc plane, with a harmonic mean of 12.1. Their density-of-states mass, with all bands and valleys, is 10.0 mₑ. At the edge's own wavevector, the next band of its spin lies 0.24 eV lower. Among the states within 0.1 eV of the edge, that vertical distance falls to about 0.03 eV.", "The magnetic cell is twice as large as the crystal's primitive cell. That folds the bands, so the next band can be the same one, brought from another wavevector.", "The remaining notes are on the crystal's structure and ground state.", "The crystal lies 25 meV per atom above another structure of this formula, one from the Materials Project in space group Pbca."], "on_the_method": {"known_error": "We have no test on magnets or on bands as narrow as its electrons' and holes', whose masses depend strongly on the functional and the U, and whose real carriers often hop as small polarons."}}, "run_times": {"this_property": ["r²SCAN+U single point with band energies, 4 runs (40 atoms, 112 k-points, spin-polarised): from 41 s (bands at 46 k-points) to 4.5 min (bands at 320 k-points) on 16 vCPUs, summing to 10 min.", "BoltzTraP2, band interpolation and Boltzmann transport (40 atoms, 16 bands, 92 irreducible k-points): 4 s on 4 vCPUs (AMD EPYC).", "Together these used 2.8 vCPU-hours."]}}